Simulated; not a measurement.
{"formula": "Sr2Ag4In5", "space_group": "Immm", "property": "electric field gradients and quadrupole couplings", "method": {"name": "r²SCAN", "program": "dft", "known_error": "In our tests on 74 crystals, 83 quadrupole couplings of various elements lay typically 10% from the measured ones, and within 25% four times in five, though small ones can be far off."}, "notes": ["The gradients are for atoms at rest. Vzz is the tensor's principal value of largest size. A coupling is the size of eQVzz/h, for the isotope's tabulated quadrupole moment Q (Stone, IAEA, INDC(NDS)-0833, 2021). A site's number counts its element's sites in the structure's order.", "Spin–orbit coupling is left out, which can move the gradients at and beside In. In our tests it moved some heavy elements' by next to nothing, and Bi's in Bi₂Se₃ by over half."], "caution": "Some of these results are doubtful; see the notes after them.", "values": {"sites": {"Sr": {"Vzz_1e21_V_per_m2": 4.36, "asymmetry": 0.13, "isotope": "87Sr", "quadrupole_coupling_size_MHz": 32.2, "highest_NQR_line_MHz": 5.36}, "Ag": {"Vzz_1e21_V_per_m2": -5.58, "asymmetry": 0.32}, "In1": {"Vzz_1e21_V_per_m2": -14.4, "asymmetry": 0.6, "Vzz_axis": "along c", "isotope": "115In", "quadrupole_coupling_size_MHz": 268, "highest_NQR_line_MHz": 43.4}, "In2": {"Vzz_1e21_V_per_m2": 9.24, "asymmetry": 0.87, "Vzz_axis": "at 78° to its shortest bond (to Ag)", "isotope": "115In", "quadrupole_coupling_size_MHz": 173, "highest_NQR_line_MHz": 26.9}}}, "structure": {"cell": {"a": 6.068, "b": 9.236, "c": 9.578}, "sites": [["Sr", "4i", 0, 0, 0.2144], ["Ag", "8l", 0, 0.3392, 0.2536], ["In", "2b", 0, 0.5, 0.5], ["In", "8n", 0.2499, 0.3147, 0]], "relaxed_in": "r²SCAN", "starting_structure": "a calculated one from the Alexandria database"}, "ground_state": {"method": "r²SCAN", "program": "dft", "energy_above_hull_meV_per_atom": 70, "magnetic_order": "none"}, "notes_on_the_results": {"notes": ["By Löwdin's projections, In1's p orbital along the axis of Vzz holds 0.99 electrons, and the two across it 0.74 each on average; In2's p orbital along the axis of Vzz holds 0.64 electrons, and the two across it 0.80 each on average. These counts move charge from anions to cations, so they compare only between sites with like neighbours, and to about 0.03 electron. In our tests such counts followed large changes of a gradient, but not always those of about 10%.", "At Sr and Ag, a coarser mesh of k-points may change the gradient by up to a quarter, or by 0.04 × 10²¹ V/m² where it is small.", "Where the asymmetry is near 1, Vzz's sign and axis say little."]}, "run_times": {"this_property": ["r²SCAN single point with electric field gradients, 2 runs (11 atoms): 14 s (360 k-points) and 19 s (768 k-points) on 16 vCPUs (AMD EPYC).", "r²SCAN single point (11 atoms, 320 k-points): 42 s on 4 vCPUs (AMD EPYC).", "Together these used 12 vCPU-minutes."]}}